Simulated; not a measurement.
{"property": "hyperfine couplings of a paramagnetic defect, as ESR and ENDOR would see them", "host": "α-Al₂O₃", "formula": "Al2O3", "defect": "Hf on a site of Al next to Mg on a site of Al", "symbol": "Hf_Al–Mg_Al", "charge": 1, "spin_S": "1/2", "method": "Every coupling is calculated by DFT, and not measured, in the plane-wave PAW program VASP 6.6.1 (a patched build), with the tensors as in Szász, Hornos, Marsman and Gali (Phys. Rev. B 88, 075202). Each is under its method's name: the screened hybrid HSE06; DD-PBE0, an unscreened hybrid with a share of 1/ε∞ = 0.322 of exact exchange (with ε∞ from r²SCAN in our DFT code); the meta-GGA r²SCAN; or the GGA PBEsol. With less exact exchange a trapped carrier tends to spread further. The cell has 190 sites, on r²SCAN's lattice from our DFT code, with the Γ point alone, a cutoff of 405 eV and the PAW files Al_GW, Hf_sv, Mg_pv and O. The starting structure and the spin came from an earlier search over sites, shapes and spins, in r²SCAN and HSE06 in our DFT code. HSE06 relaxed it at that spin, aiming at forces under 0.05 eV/Å. Each method was then made self-consistent at that one structure and spin, from HSE06's orbitals. The contact term includes VASP's perturbative term for the core's polarisation at O, which VASP finds with a GGA's potential in every method. It leaves out the frozen core's polarisation at Al, Hf and Mg. No quadrupole coupling is given for Hf, as the field gradient there depends too much on the PAW file or on spin–orbit coupling. The calculation is scalar-relativistic, with no spin–orbit coupling, and so has no g shift and no orbital term. It has no vibrations either. Nuclear spins, moments and abundances are from EasySpin's table, after Stone (IAEA INDC(NDS)-0658 and 0650).", "lab_check": "For nuclei other than transition-metal guests' own, the method passed its check against 73 measured couplings of 45 centres: HSE06's median error in a coupling's size was 7%, with 65 within 30%. DD-PBE0's was 7%, r²SCAN's 10% and PBEsol's 19%. HSE06's median error in 16 measured quadrupole couplings' sizes was 8%, and 58 of 71 centres had the point group of their source's model. Signs weren't checked, and many of the measured values were read from abstracts or from others' tables. Another 8 measured centres have no finished calculation.", "known_error": "In tests in HSE06 on a few centres, the largest coupling of the atom with the most spin changed by up to 7% in a cell twice as large (5 centres, in SiC, AlN, Si₃N₄ and HfO₂), by up to 3% with a higher cutoff and finer grids (9 centres), and by under 1% when relaxed further (10). In the first two of those tests, weaker couplings changed by up to 11% and 6%. All of those were at the Γ point. For five more centres in smaller cells of InGaZnO₄, In₂O₃ and ZnO, three of them at a mean-value point, the higher cutoff and finer grids changed none by over 4%. In narrower gaps the spin reaches further, and the errors are larger: for Se⁺ in Si, in PBEsol, 512 sites on a mesh changed the nearest Si's coupling by about 20%, and a weaker one by over a factor of two. Each PAW file was tested on a few small radicals or free ions, against all-electron X2C in PySCF in the same functional, with the coupling's operator by our own code. Each isotope below has VASP's error in a for the worst test with s-like spin, and for the worst with pure p or d spin, whose a comes from polarisation alone, where there was such a test. Those errors are percentages of the all-electron HSE06 value, and a positive one lies on the side away from zero. With p or d spin, much of r²SCAN's and PBEsol's difference from HSE06 in a is this error in the core's treatment, so b and the atoms' spins compare the functionals more fairly. The field gradients weren't tested in that way. Quadrupole couplings of B, Zn, Ga, Ge and In may be somewhat off. Searching 61 defects again, with three times the random moves, found a lower state at 7 of their 183 stable charges (4%).", "definitions": "Couplings are for H = S·A·I, with the state's whole spin S, and include the sign of the isotope's magnetic moment. The isotropic part a is the contact term. The axial part b is half of the dipolar principal value of largest size, so an axial tensor has a + 2b along its axis and a − b across it. At g = 2, 28.0 MHz splits a line by 1 mT. Vzz is the electric field gradient's principal value of largest size, and η is |Vxx − Vyy|/|Vzz|. In the methods other than HSE06, b and Vzz are from the principal values whose axes lie nearest to HSE06's. An atom's spin is the net spin, in electrons, of all the space that is nearer to it than to any other atom, so a vacancy's is shared among its neighbours. The parts by angular momentum are those within its PAW sphere, which misses much of a diffuse orbital and can take in some of a neighbour's. Places are in Å from the defect's middle. They and the axes are in the Cartesian frame of the primitive cell below. A small v is a vacancy.", "notes": ["The quadrupole coupling of Al may be somewhat too small, through its PAW file."], "structure_in_HSE06": {"in_words": "One Hf lies on a 6-fold site of Al, with 6 O at 1.97 to 2.14 Å. One Mg lies on a 6-fold site of Al, with 6 O at 1.89 to 2.36 Å. Those two atoms are 2.85 Å apart.", "atoms_as_element_x_y_z_spin": ["Hf -0.01 -1.38 0.37 0.00", "Mg 0.01 1.38 -0.37 0.01", "O 0.98 2.84 -1.07 0.01", "O -1.78 1.48 -1.07 0.01", "O 0.77 -0.23 -1.16 0.00", "O -0.83 0.22 1.19 0.01", "O 1.80 -1.51 1.15 0.00", "O -0.99 -2.92 1.14 0.00", "O 1.44 1.37 1.16 0.02", "O -1.52 -1.44 -1.09 0.00", "O 0.78 -2.73 -1.09 0.00", "O -0.87 2.77 1.31 0.61", "O -1.48 4.04 3.22 0.30"]}, "spin_on_all_atoms_by_element": {"HSE06": {"Al": -0.02, "Hf": 0.0, "Mg": 0.01, "O": 1.02}, "DD-PBE0": {"Al": -0.02, "Hf": 0.0, "Mg": 0.01, "O": 1.02}, "r²SCAN": {"Al": -0.02, "Hf": 0.0, "Mg": 0.0, "O": 1.02}, "PBEsol": {"Al": -0.01, "Hf": 0.0, "Mg": 0.01, "O": 1.0}}, "isotopes": {"²⁵Mg": {"I": "5/2", "γ/2π_MHz/T": -2.608, "Q_barn": 0.199, "natural_abundance_percent": 10.0, "tests_on_radicals": {"with s-like spin": {"all_electron_a_in_HSE06_MHz": -177, "VASP's_error_percent": {"HSE06": 0, "r²SCAN": -6, "PBEsol": 0}}, "VASP's_error_in_b_in_HSE06_percent": 1}}, "¹⁷⁷Hf": {"I": "7/2", "γ/2π_MHz/T": 1.728, "Q_barn": 3.37, "natural_abundance_percent": 18.6, "tests_on_radicals": {"with pure d spin": "none", "with s-like spin": {"all_electron_a_in_HSE06_MHz": 511, "VASP's_error_percent": {"HSE06": 10, "r²SCAN": 10, "PBEsol": 12}}, "VASP's_error_in_b_in_HSE06_percent": -7}}, "¹⁷O": {"I": "5/2", "γ/2π_MHz/T": -5.774, "Q_barn": -0.0256, "natural_abundance_percent": 0.038, "tests_on_radicals": {"with s-like spin": {"all_electron_a_in_HSE06_MHz": -275, "VASP's_error_percent": {"HSE06": 3, "r²SCAN": 15, "PBEsol": 6}}, "with pure p spin": {"all_electron_a_in_HSE06_MHz": -58.8, "VASP's_error_percent": {"HSE06": 5, "r²SCAN": 69, "PBEsol": 19}}, "VASP's_error_in_b_in_HSE06_percent": 2}}, "²⁷Al": {"I": "5/2", "γ/2π_MHz/T": 11.103, "Q_barn": 0.1466, "natural_abundance_percent": 100.0, "tests_on_radicals": {"with s-like spin": {"all_electron_a_in_HSE06_MHz": 640, "VASP's_error_percent": {"HSE06": -1, "r²SCAN": -5, "PBEsol": 0}}, "with pure p spin": {"all_electron_a_in_HSE06_MHz": -118, "VASP's_error_percent": {"HSE06": 4, "r²SCAN": 11, "PBEsol": -4}}, "VASP's_error_in_b_in_HSE06_percent": 0}}}, "about_the_shells": "No symmetry was imposed on the runs. The approximate point group has those of the crystal's operations that keep the nearby atoms within 0.07 Å (0.2 Å in a flexible network, if its bonds match), and the main spins and their couplings within 15%, in HSE06 or on a mesh if one was run. Spins and tensors are averaged over it, since the supercell and its k-point often have less symmetry than the defect. Where they split like nuclei by more than that, the group found is too low. A shell is the nuclei of one element that lie about as far from the defect's middle and whose principal values match within about 5% of the largest, by symmetry or by chance. Its values are their mean, and its place, neighbours and axis are those of one of them. Only the defect's own atoms, those with the most spin and the most strongly coupled are given, and none that lies nearly as close to the defect's image in the next cell. The values are for one frozen structure, whose spin can be gathered on fewer atoms than ESR finds. A real centre that hops or tunnels between like distortions shows their average, and one on another of the host's sites may differ.", "approximate_point_group": "C1", "shells": [{"nucleus": "²⁵Mg", "count": 1, "role": "the defect's own", "place_Å": "0.01 1.38 -0.37", "from_the_nearest_atom_with_the_most_spin_Å": 2.36, "neighbours": "6 O at 1.89 to 2.36 Å", "spin_on_each_atom": {"HSE06": 0.005, "DD-PBE0": 0.005, "r²SCAN": 0.004, "PBEsol": 0.005}, "spin_in_its_sphere_in_HSE06": {"s": -0.001, "d": 0.001}, "isotropic_a_MHz": {"HSE06": 2.02, "DD-PBE0": 2.06, "r²SCAN": 1.72, "PBEsol": 1.08}, "axial_b_MHz": {"HSE06": -0.4, "DD-PBE0": -0.43, "r²SCAN": -0.34, "PBEsol": -0.3}, "principal_values_in_HSE06_MHz": [2.43, 2.42, 1.22], "axis_of_b_in_HSE06": "-0.35 0.60 0.72", "quadrupole_coupling_eQVzz/h_MHz": {"HSE06": 10.8, "DD-PBE0": 11.0, "r²SCAN": 10.3, "PBEsol": 9.26}, "η_in_HSE06": 0.6}, {"nucleus": "¹⁷⁷Hf", "count": 1, "role": "the defect's own", "place_Å": "-0.01 -1.38 0.37", "from_the_nearest_atom_with_the_most_spin_Å": 4.34, "neighbours": "6 O at 1.97 to 2.14 Å", "spin_on_each_atom": {"HSE06": 0.0, "DD-PBE0": 0.0, "r²SCAN": 0.0, "PBEsol": 0.0}, "isotropic_a_MHz": {"HSE06": 0.25, "DD-PBE0": 0.15, "r²SCAN": 0.36, "PBEsol": 0.06}, "axial_b_MHz": {"HSE06": 0.26, "DD-PBE0": 0.2, "r²SCAN": 0.5, "PBEsol": 0.78}, "principal_values_in_HSE06_MHz": [0.77, -0.01, 0.0], "axis_of_b_in_HSE06": "-0.51 0.60 0.62"}, {"nucleus": "¹⁷O", "count": 1, "role": "the one with the most spin in HSE06", "place_Å": "-0.87 2.77 1.31", "neighbours": "3 Al at 1.84 to 2.02 Å and 1 Mg at 2.36 Å", "spin_on_each_atom": {"HSE06": 0.607, "DD-PBE0": 0.653, "r²SCAN": 0.52, "PBEsol": 0.434}, "spin_in_its_sphere_in_HSE06": {"s": 0.011, "p": 0.507}, "isotropic_a_MHz": {"HSE06": -50.3, "DD-PBE0": -57.0, "r²SCAN": -73.9, "PBEsol": -25.9}, "core's_part_of_a_in_HSE06_MHz": 81.0, "axial_b_MHz": {"HSE06": -96.4, "DD-PBE0": -103, "r²SCAN": -83.0, "PBEsol": -67.4}, "principal_values_in_HSE06_MHz": [-243, 46.2, 45.9], "axis_of_b_in_HSE06": "-0.54 0.33 0.77", "quadrupole_coupling_eQVzz/h_MHz": {"HSE06": -10.3, "DD-PBE0": -11.3, "r²SCAN": -8.43, "PBEsol": -6.43}, "η_in_HSE06": 0.31}, {"nucleus": "¹⁷O", "count": 1, "place_Å": "-1.48 4.04 3.22", "from_the_nearest_atom_with_the_most_spin_Å": 2.37, "neighbours": "4 Al at 1.89 to 2.07 Å", "spin_on_each_atom": {"HSE06": 0.296, "DD-PBE0": 0.277, "r²SCAN": 0.289, "PBEsol": 0.267}, "spin_in_its_sphere_in_HSE06": {"s": 0.007, "p": 0.257}, "isotropic_a_MHz": {"HSE06": -37.9, "DD-PBE0": -41.7, "r²SCAN": -47.1, "PBEsol": -20.7}, "core's_part_of_a_in_HSE06_MHz": 41.8, "axial_b_MHz": {"HSE06": -49.8, "DD-PBE0": -47.2, "r²SCAN": -48.1, "PBEsol": -42.7}, "principal_values_in_HSE06_MHz": [-138, 12.0, 11.8], "axis_of_b_in_HSE06": "-0.17 0.60 0.78", "quadrupole_coupling_eQVzz/h_MHz": {"HSE06": -3.53, "DD-PBE0": -3.2, "r²SCAN": -3.26, "PBEsol": -2.68}, "η_in_HSE06": 0.4}, {"nucleus": "²⁷Al", "count": 1, "place_Å": "0.07 4.20 1.98", "from_the_nearest_atom_with_the_most_spin_Å": 1.84, "neighbours": "6 O at 1.81 to 2.00 Å", "spin_on_each_atom": {"HSE06": -0.009, "DD-PBE0": -0.01, "r²SCAN": -0.007, "PBEsol": -0.004}, "spin_in_its_sphere_in_HSE06": {"s": -0.003, "p": -0.005, "d": -0.002}, "isotropic_a_MHz": {"HSE06": -28.0, "DD-PBE0": -30.3, "r²SCAN": -22.7, "PBEsol": -17.9}, "axial_b_MHz": {"HSE06": 0.9, "DD-PBE0": 1.01, "r²SCAN": 0.61, "PBEsol": 0.49}, "principal_values_in_HSE06_MHz": [-29.1, -28.7, -26.2], "axis_of_b_in_HSE06": "0.27 0.77 0.57", "quadrupole_coupling_eQVzz/h_MHz": {"HSE06": -3.42, "DD-PBE0": -3.34, "r²SCAN": -3.55, "PBEsol": -3.91}, "η_in_HSE06": 0.8}, {"nucleus": "²⁷Al", "count": 1, "place_Å": "-2.47 2.72 0.22", "from_the_nearest_atom_with_the_most_spin_Å": 1.94, "neighbours": "6 O at 1.85 to 1.96 Å", "spin_on_each_atom": {"HSE06": -0.004, "DD-PBE0": -0.005, "r²SCAN": -0.004, "PBEsol": -0.003}, "spin_in_its_sphere_in_HSE06": {"s": -0.002, "p": -0.003, "d": -0.001}, "isotropic_a_MHz": {"HSE06": -13.3, "DD-PBE0": -14.0, "r²SCAN": -13.0, "PBEsol": -10.7}, "axial_b_MHz": {"HSE06": 0.84, "DD-PBE0": 0.88, "r²SCAN": 0.63, "PBEsol": 0.56}, "principal_values_in_HSE06_MHz": [-14.2, -14.1, -11.6], "axis_of_b_in_HSE06": "0.77 0.09 0.63", "quadrupole_coupling_eQVzz/h_MHz": {"HSE06": 4.08, "DD-PBE0": 4.33, "r²SCAN": 3.45, "PBEsol": 3.05}, "η_in_HSE06": 0.77}, {"nucleus": "¹⁷O", "count": 1, "place_Å": "1.44 1.37 1.16", "from_the_nearest_atom_with_the_most_spin_Å": 2.71, "neighbours": "3 Al at 1.86 to 1.95 Å and 1 Mg at 2.10 Å", "spin_on_each_atom": {"HSE06": 0.021, "DD-PBE0": 0.019, "r²SCAN": 0.028, "PBEsol": 0.031}, "spin_in_its_sphere_in_HSE06": {"s": 0.001, "p": 0.019}, "isotropic_a_MHz": {"HSE06": -2.88, "DD-PBE0": -3.23, "r²SCAN": -4.08, "PBEsol": -1.76}, "core's_part_of_a_in_HSE06_MHz": 3.08, "axial_b_MHz": {"HSE06": -4.0, "DD-PBE0": -3.7, "r²SCAN": -4.99, "PBEsol": -5.26}, "principal_values_in_HSE06_MHz": [-10.9, 1.15, 1.1], "axis_of_b_in_HSE06": "0.85 -0.51 -0.10", "quadrupole_coupling_eQVzz/h_MHz": {"HSE06": 2.95, "DD-PBE0": 2.95, "r²SCAN": 2.86, "PBEsol": 2.77}, "η_in_HSE06": 0.18}, {"nucleus": "²⁷Al", "count": 1, "place_Å": "-2.40 5.47 2.38", "from_the_nearest_atom_with_the_most_spin_Å": 3.28, "neighbours": "6 O at 1.85 to 1.95 Å", "spin_on_each_atom": {"HSE06": -0.001, "DD-PBE0": -0.001, "r²SCAN": -0.001, "PBEsol": 0.0}, "spin_in_its_sphere_in_HSE06": {"s": -0.001, "p": -0.001}, "isotropic_a_MHz": {"HSE06": -9.07, "DD-PBE0": -8.83, "r²SCAN": -9.36, "PBEsol": -7.53}, "axial_b_MHz": {"HSE06": 0.64, "DD-PBE0": 0.59, "r²SCAN": 0.63, "PBEsol": 0.66}, "principal_values_in_HSE06_MHz": [-9.96, -9.47, -7.79], "axis_of_b_in_HSE06": "-0.53 0.82 -0.20", "quadrupole_coupling_eQVzz/h_MHz": {"HSE06": 1.99, "DD-PBE0": 1.95, "r²SCAN": 1.82, "PBEsol": 1.68}, "η_in_HSE06": 0.94}], "agreement_between_methods": {"about": "Each is against HSE06. The overlap is 1 − Σ|s − s′|/Σ(|s| + |s′|) over all atoms, and is 1 where their spins are the same. The counts and the mean are over the shells above that have a principal value of 5 MHz or more in HSE06, and the mean is of the changes' sizes, in the principal value whose axis lies nearest to that of HSE06's largest.", "DD-PBE0": {"overlap_of_the_atoms'_spins": 0.96, "shells_with_the_same_sign_of_a": "6 of 6", "same_strongest_shell": true, "mean_change_in_the_largest_principal_value_percent": 5}, "r²SCAN": {"overlap_of_the_atoms'_spins": 0.91, "shells_with_the_same_sign_of_a": "6 of 6", "same_strongest_shell": true, "mean_change_in_the_largest_principal_value_percent": 10}, "PBEsol": {"overlap_of_the_atoms'_spins": 0.8, "shells_with_the_same_sign_of_a": "6 of 6", "same_strongest_shell": true, "mean_change_in_the_largest_principal_value_percent": 25}}, "host_crystal": {"space_group": "R-3c", "primitive_cell_Å": ["-4.7596 0.0000 0.0000", "2.3798 -4.1219 0.0000", "-2.3798 1.3740 4.3321"], "supercell_matrix": [[-2, -3, -1], [0, 2, -1], [3, 0, -1]], "nearest_image_Å": 12.7}, "run_times": ["a rough start in PBEsol or PBEsol+U, an HSE06 relaxation, and the couplings in HSE06 and then in the three other methods, in VASP (190 atoms): 5,039 s on 16 vCPUs (AMD EPYC)."]}